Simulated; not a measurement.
{"formula": "V3Ni7", "space_group": "C2/m", "property": "magnetic ground state among collinear orders", "method": {"name": "r²SCAN", "program": "dft", "known_error": "On metals of V to Ni other than oxides and halides in our tests, it told rightly whether a magnet has a net moment or is an antiferromagnet in 82 of 96, made strong magnets' net moments 14% too large on average, and gave moments to 13 of 22 that have no magnetic order. Its competing phases and elements may have used any of our builds. Put on one zero, their energies agreed within 0.13 meV per atom in nine of ten, but about one magnetic run in fifty ended in another state."}, "notes": ["The moments are spins alone, and a site's is that within a sphere whose radius is about 0.4 of its atom's shortest bond.", "A label such as V1 counts that element's sites, in the structure's order.", "The polarisation is averaged over about 0.1 eV.", "Moments that are too large can reverse the polarisation's sign, as they do in iron.", "In our tests r²SCAN made most magnetic metals' net moments too large, a few by over half. A weak moment can be several times too large, and even a large one may not be real."], "caution": "Some of these results are doubtful; see the notes after them.", "structure": {"cell": {"a": 12.798, "b": 3.506, "c": 5.043, "beta": 100.59}, "sites": [["V", "2a", 0, 0, 0], ["V", "4i", 0.2013, 0, 0.6131], ["Ni", "2c", 0, 0, 0.5], ["Ni", "4i", 0.1976, 0, 0.1001], ["Ni", "4i", 0.4027, 0, 0.7026], ["Ni", "4i", 0.4026, 0, 0.2022]], "relaxed_in": "r²SCAN", "starting_structure": "a calculated one from the Alexandria database"}, "values": {"magnetic_order": "ferromagnetic", "kind_of_order_is_decided_in_this_method": true, "net_moment_μB_per_formula_unit": 3.04, "magnetisation_T": 0.32, "site_moments_μB": {"V1": 0.08, "V2": 0.96, "Ni1": 0.14, "Ni2": 0.05, "Ni3": 0.18, "Ni4": 0.12}, "spin_polarisation_at_fermi_level_percent": 24, "list_of_orders": [{"order": "parallel spins", "energy_meV_per_magnetic_atom": 0}, {"order": "spins opposed in none of the V2–V2 pairs at 2.54 Å, none at 4.25 Å and all at 5.07 Å", "energy_meV_per_magnetic_atom": 5.2}, {"order": "spins opposed in none of the V2–V2 pairs at 2.54 Å, all at 4.25 Å and none at 5.07 Å", "energy_meV_per_magnetic_atom": 6.4}, {"order": "spins opposed in none of the V2–V2 pairs at 2.54 Å, all at 4.25 Å and all at 5.07 Å", "energy_meV_per_magnetic_atom": 9.0}, {"order": "spins opposed in all of the V2–V2 pairs at 2.54 Å, all at 4.25 Å and all at 5.07 Å (0.5 μB on only 2/3 of the V)", "energy_meV_per_magnetic_atom": 52}]}, "ground_state": {"method": "r²SCAN", "program": "dft", "energy_above_hull_meV_per_atom": 58}, "notes_on_the_results": {"notes": ["By their coarse meshes of k-points, the list's energies can be several meV off.", "This is the lowest state found from 14 collinear starts. The list's distances and energies, per magnetic atom, are from rougher runs with fewer k-points, on the structure relaxed from parallel spins. With the two compared states relaxed and with the full k-points, the best other state lies 4.6 meV per magnetic atom higher. The list leaves out further states, from +26 up. The atoms that count as magnetic here are 2/3 of the V."]}}